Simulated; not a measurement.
{"formula": "Li8Ta2O9", "space_group": "P-1", "property": "refractive index and optical absorption", "method": {"name": "r²SCAN by independent particles, moved to HSE06's gap, without excitons, local fields, phonons or spin–orbit coupling", "program": "dft", "known_error": "In our tests on 54 crystals with direct gaps over 1.2 eV, it missed the refractive index measured below the gap by 3% on average, while Abbe numbers were about a quarter too high, and absorption near the edge was often only half the measured."}, "notes": ["The onsets share the error of HSE06's gap. In our tests on 35 oxides of early transition metals to which it gave over 4 eV, HSE06's gap was always wider than the measured one, mostly an edge of absorption, by 1.0 eV on average.", "The remaining notes are on the crystal's structure and ground state.", "In a wide-gap oxide of Ti, V, Nb, Ta, Mo or W, the gap in r²SCAN is typically 0 to 15% below the measured edge of absorption, by our tests."], "structure": {"cell": {"a": 5.846, "b": 8.753, "c": 15.172, "alpha": 87.21, "beta": 79.21, "gamma": 70.63}, "sites": [["Li", "2i", 0.0259, 0.1259, 0.0415], ["Li", "2i", 0.0695, 0.6217, 0.4637], ["Li", "2i", 0.0909, 0.878, 0.7354], ["Li", "2i", 0.0976, 0.4095, 0.1404], ["Li", "2i", 0.1726, 0.6242, 0.237], ["Li", "2i", 0.1753, 0.8704, 0.5369], ["Li", "2i", 0.2061, 0.3729, 0.9603], ["Li", "2i", 0.242, 0.9095, 0.3479], ["Li", "2i", 0.287, 0.6269, 0.0493], ["Li", "2i", 0.2897, 0.3757, 0.764], ["Li", "2i", 0.3292, 0.1295, 0.4459], ["Li", "2i", 0.3716, 0.8388, 0.1587], ["Li", "2i", 0.4188, 0.379, 0.5219], ["Li", "2i", 0.4405, 0.877, 0.9794], ["Li", "2i", 0.4481, 0.1237, 0.2623], ["Li", "2i", 0.4727, 0.6602, 0.6468], ["Ta", "2i", 0.0077, 0.375, 0.3487], ["Ta", "2i", 0.1403, 0.1231, 0.8558], ["Ta", "2i", 0.2427, 0.129, 0.6391], ["Ta", "2i", 0.391, 0.6254, 0.8543], ["O", "2i", 0.0223, 0.355, 0.857], ["O", "2i", 0.0361, 0.1384, 0.5549], ["O", "2i", 0.0408, 0.874, 0.2524], ["O", "2i", 0.1021, 0.3766, 0.6591], ["O", "2i", 0.1005, 0.6351, 0.9401], ["O", "2i", 0.1304, 0.1434, 0.3433], ["O", "2i", 0.1459, 0.8889, 0.0632], ["O", "2i", 0.194, 0.6238, 0.7496], ["O", "2i", 0.205, 0.3852, 0.4359], ["O", "2i", 0.2641, 0.8733, 0.8414], ["O", "2i", 0.277, 0.6128, 0.5605], ["O", "2i", 0.3088, 0.3724, 0.247], ["O", "2i", 0.3413, 0.1117, 0.9426], ["O", "2i", 0.3591, 0.8968, 0.6425], ["O", "2i", 0.4217, 0.1255, 0.7501], ["O", "2i", 0.4231, 0.3627, 0.0569], ["O", "2i", 0.4753, 0.8556, 0.441], ["O", "2i", 0.4886, 0.6056, 0.1559]], "relaxed_in": "r²SCAN", "starting_structure": "a guess, made by putting other elements into another crystal's structure, and relaxing or resizing it with learned potentials"}, "values": {"refractive_index_at_long_wavelengths": 1.86, "electronic_permittivity": 3.45, "refractive_index_at_589_nm": 1.89, "refractive_index_at_589_nm_by_polarisation": {"nearly perpendicular to the ab plane": 1.87, "at 5° from a": 1.89, "nearly perpendicular to the ac plane": 1.9}, "birefringence_at_long_wavelengths": 0.022, "birefringence_at_589_nm": 0.025, "abbe_number": 40, "onset_of_direct_absorption_at_1_per_μm_eV": 5.81, "onset_above_band_gap_eV": 0.22, "onset_of_direct_absorption_at_10_per_μm_eV": 6.25, "direct_absorption_at_589_nm_per_μm": 0, "efficiency_of_an_ideal_solar_cell_0.5_μm_thick_by_direct_absorption_percent": 0.0}, "ground_state": {"method": "r²SCAN", "program": "dft", "energy_above_hull_meV_per_atom": 0, "magnetic_order": "none"}, "notes_on_the_results": {"notes": ["Every transition is moved up by 1.09 eV, which makes the least direct gap 5.60 eV, as in HSE06. That is also its band gap, to within 0.02 eV.", "The transition across r²SCAN's least direct gap, at Γ, is weak: its Kane energy 2|p|²/m is 0.14 eV, as a mean over polarisations. That is summed over the 3 transitions within about 0.03 eV of the lowest. The first transition at that point whose mean Kane energy is 1 eV or more lies 0.76 eV higher.", "Some polarisation reaches 1 per μm at 5.68 eV, and at 5.93 eV all of them do, a spread of 0.26 eV. The first polarisation lies at 9° from a and the last nearly perpendicular to the ab plane, 86° apart.", "Up to 13 eV, the mean ε₂, smoothed, has peaks of 6.2 at 7.4 eV and 5.1 at 10.8 eV."]}, "run_times": {"this_property": ["HSE06 single point with band energies (76 atoms, 12 k-points, bands at 9 k-points): 80 s on 32 vCPUs (AMD EPYC).", "r²SCAN single point with independent-particle optics, 2 runs (76 atoms, 30 k-points): 55 s (1 k-point for the optics, 161 empty bands) and 32 min (218 empty bands) on 16 vCPUs (AMD EPYC).", "Together these used 9.4 vCPU-hours."]}}